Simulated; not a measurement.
{"formula": "MgPt4Zn2Ge", "space_group": "P4/mmm", "property": "plasma frequency and Fermi velocity", "method": {"name": "r²SCAN", "program": "The DFT code and BoltzTraP2 26.3.1", "known_error": "In our tests on 28 metals, its plasma frequencies missed the measured ones by 13% in the median and were mostly too high, most of all in the magnets Fe and FeSn, at 1.7 and 2.6 times the measured."}, "notes": ["BoltzTraP2 interpolated the bands from 405 irreducible k-points. The sums over the Fermi surface are at 300 K, without spin–orbit coupling. The plasma frequency is Drude's, unscreened. All electrons are taken to have one mean free path λ, which isn't calculated. Correlations that make electrons heavier are left out."], "values": {"plasma_frequency_eV": 6.51, "rms_fermi_velocity_1e5_m_per_s": 10.2, "resistivity_times_mean_free_path_1e-16_ohm_m2": 12.8, "lowest_plasma_frequency_eV": 5.95, "highest_plasma_frequency_eV": 7.49, "resistivity_times_mean_free_path_along_best_axis_1e-16_ohm_m2": 9.63, "resistivity_times_mean_free_path_along_worst_axis_1e-16_ohm_m2": 15.3}, "structure": {"cell": {"a": 4.04, "c": 7.21}, "sites": [["Mg", "1a", 0, 0, 0], ["Pt", "4i", 0, 0.5, 0.2602], ["Zn", "1b", 0, 0, 0.5], ["Zn", "1c", 0.5, 0.5, 0], ["Ge", "1d", 0.5, 0.5, 0.5]], "relaxed_in": "r²SCAN", "starting_structure": "a calculated one from the Open Quantum Materials Database"}, "ground_state": {"method": "r²SCAN", "program": "dft", "energy_above_hull_meV_per_atom": 80, "magnetic_order": "none"}, "notes_on_the_results": {"notes": ["The plasma frequency is 5.95 eV in the ab plane and 7.49 along c, with a root mean square of 6.51. On their own k-mesh, these sums have 0.23 states per eV and atom at the Fermi level.", "The resistivity times λ is 15.3 × 10⁻¹⁶ Ω m² in the ab plane and 9.63 along c, with a harmonic mean of 12.8."]}, "run_times": {"this_property": ["r²SCAN single point with band energies, 2 runs (8 atoms, 384 k-points): 15 s (bands at 75 k-points) and 18 s (bands at 175 k-points) on 4 vCPUs (AMD EPYC).", "r²SCAN single point with band energies, 3 runs (8 atoms, 384 k-points): from 9 s (bands at 405 k-points) to 13 s (bands at 320 k-points) on 16 vCPUs (AMD EPYC), summing to 32 s.", "BoltzTraP2, band interpolation and Boltzmann transport, 3 runs (8 atoms, 6 bands): from 15 s (75 irreducible k-points) to 18 s (405 irreducible k-points) on 4 vCPUs (AMD EPYC), summing to 48 s.", "Together these used 14 vCPU-minutes."]}}